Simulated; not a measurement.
{"formula": "SrAu2Ge2", "space_group": "P4/nmm", "property": "optical response and colour of a metal", "method": {"name": "r²SCAN", "program": "dft", "known_error": "In our tests on 21 metals, its reflectance near 633 nm missed the measured one by 4 percentage points in the median, but by 19 to 28 in copper, TiN and AuAl₂, and in an earlier test by 38 in VN."}, "notes": ["The spectrum is that of independent particles, without local fields or spin–orbit coupling. The free electrons' damping isn't calculated, but taken as 0.1 eV. The transitions between bands are smeared by 0.1 eV, and their lifetimes, which would smooth peaks and dips, are left out.", "A reflectance is a flat surface's at normal incidence, and the colour is that of its mirror reflection in daylight. They and ε are means over polarisations. The film is free-standing and has that mean ε, and the sunlight is AM1.5G. The sphere is far smaller than the wavelength, and a value for a range is a mean over photon energy. The dip is the lowest clear local minimum from 390 to 750 nm, and its place is only rough.", "r²SCAN puts the filled d bands of Au too high, so any transitions from them begin too low, in a true metal by some tenths of an eV.", "The lowest plasmon is taken as the first energy at which ε₁ rises through zero with an ε₂ under 2, or under 5 if that zero is sharp. The strongest peak of energy loss can lie far higher. Over 8 eV ε₁ often grazes zero, so the plasmon can be many eV wide, and another zero could have counted. Its energy hasn't been tested against measurement."], "structure": {"origin_choice": 2, "cell": {"a": 4.492, "c": 10.66}, "sites": [["Sr", "2c", 0.25, 0.25, 0.2462], ["Au", "2a", 0.75, 0.25, 0], ["Au", "2c", 0.25, 0.25, 0.6301], ["Ge", "2b", 0.75, 0.25, 0.5], ["Ge", "2c", 0.25, 0.25, 0.8692]], "relaxed_in": "r²SCAN", "starting_structure": "a calculated one from the Open Quantum Materials Database"}, "values": {"unscreened_plasma_energy_of_free_electrons_eV": 5.01, "least_unscreened_plasma_energy_over_polarisations_eV": 4.12, "polarisation_of_plasmon_and_onset": "across c", "lowest_plasmon_eV": 12.77, "interband_onset_eV": null, "reflectance_percent": {"450 nm": 46, "550 nm": 48, "633 nm": 57, "650 nm": 59}, "permittivity_at_633_nm": {"ε1": -5.6, "ε2": 11}, "dip_in_reflectance": {"wavelength_nm": 400, "reflectance_percent": 42}, "interband_ε2": {"0.5 eV": 70, "0.75 eV": 41, "1 eV": 28, "1.25 eV": 21, "1.5 eV": 14, "2 eV": 11, "3 eV": 9.4, "5 eV": 7.1}, "plasmonic_quality_−ε1/ε2_at_633_nm": 0.49, "colour_CIELAB": {"L*": 76, "a*": 3, "b*": 4, "C*": 5}, "sunlight_absorbed_by_an_opaque_piece_percent": 37, "daylight_through_a_10_nm_film_percent": 37, "width_of_hyperbolic_range_eV": 0.0, "absorption_of_a_small_sphere_in_water_um2_per_um3": {"400 to 700 nm": 23, "700 to 1350 nm": 6.2}, "mean_interband_ε2_from_800_to_2500_nm": 32}, "ground_state": {"method": "r²SCAN", "program": "dft", "energy_above_hull_meV_per_atom": 0, "magnetic_order": "none"}, "notes_on_the_results": {"notes": ["The free electrons' plasma energy is 5.01 eV (5.4 across c and 4.1 along c). The plasmon is given for light polarised across c, where the crystal conducts best. That polarisation's ε₁ first rises through zero at 4.62 eV, but with an ε₂ of 5.8 that is too damped to count as a plasmon. The lowest zero that is sharp, or has little loss, is the plasmon at 12.77 eV.", "For light polarised across c, the ε₂ of the transitions between bands is already over 1 at 0.3 eV, the lowest energy that is looked at, so no onset is given. A clear window, in which it stays under 1 just above the plasmon, is looked for only where the plasmon lies under 5 eV.", "The absorption of a small sphere of it in water has no strong, clear peak between 0.5 and 5 eV, but rises to 62 μm² per μm³ by 5 eV. The sphere's plasmon needs ε₁ near −3.5 and a small ε₂.", "From 2.48 eV to 3.47 eV, ε₁ is negative for one polarisation and positive for another, and that is the widest of several such stretches. But to count as hyperbolic it has to be larger in size than ε₂ in both, and no such range is 0.05 eV wide. Within that stretch it comes nearest at 2.83 eV, where ε is −2.7 + 9.4i across c and 2.6 + 9.0i along c."]}, "run_times": {"this_property": ["r²SCAN single point with independent-particle optics (10 atoms, 294 k-points, 147-point k-mesh for the optics, 150 bands, k·p interpolation between the k-points): 79 s on 4 vCPUs (AMD EPYC)."]}}